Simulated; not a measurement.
{"formula": "Ba6As3S", "space_group": "P2_1/c", "property": "Bader charges", "method": {"name": "r²SCAN+rVV10, with Bader's analysis of the density", "program": "our DFT code", "known_error": "In our tests on over 100 crystals, our DFT code's and VASP's mean charges of an element differed by 0.01 e in the median, and by about 0.3 e at most, in perchlorates, where our DFT code's match a calculation with all the electrons."}, "notes": ["Sites are numbered by element in the order of the structure's list, and are given only where an element's atoms differ by 0.05 e or more.", "A Bader charge is not an oxidation state: in a salt it's usually smaller, and in an alloy it also counts how the atoms share the space.", "Our own script averages the atoms' charges, and gives any maximum of the density on a bond between two like atoms of a non-metal or metalloid to those atoms.", "Electrons between the atoms, as in an electride, count as an atom's unless the density has a maximum there.", "The remaining notes are on the crystal's structure and ground state.", "r²SCAN+rVV10 can give a metal moments that are too large, or that the real one lacks, and can choose the wrong order."], "caution": "The crystal's structure or ground state is in some doubt; see the notes after the results.", "structure": {"cell": {"a": 7.79, "b": 8.703, "c": 13.789, "beta": 123.17}, "sites": [["Ba", "4e", 0.0972, 0.0629, 0.2527], ["Ba", "4e", 0.2613, 0.6875, 0.0789], ["Ba", "4e", 0.4023, 0.187, 0.0774], ["As", "2a", 0, 0, 0], ["As", "4e", 0.3002, 0.0992, 0.7517], ["S", "2d", 0.5, 0, 0.5]], "relaxed_in": "r²SCAN+rVV10", "starting_structure": "a calculated one from the Alexandria database"}, "values": {"mean_charges_e": {"Ba": 1.21, "As": -1.92, "S": -1.52}, "charges_of_unlike_sites_e": {"Ba1": 1.15, "Ba2": 1.25, "Ba3": 1.23}, "mean_basin_volumes_Å3": {"Ba": 34.2, "As": 49.9, "S": 36.4}}, "ground_state": {"method": "r²SCAN+rVV10", "program": "our DFT code", "energy_above_hull_meV_per_atom": 101, "magnetic_order": "ferromagnetic", "kind_of_order_is_decided_in_this_method": false}, "notes_on_the_results": {"notes": ["The remaining notes are on the crystal's structure and ground state.", "The magnetic order is undecided, since a rougher run with opposed spins, which are slight within the atomic spheres, ended near or below parallel spins and wasn't followed up."]}, "run_times": {"this_property": ["Our DFT code, r²SCAN+rVV10 single point with Bader charges (20 atoms, 120 k-points, spin-polarised): 3.4 min on 16 vCPUs (Intel Xeon)."]}}